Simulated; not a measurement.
{"fragment": "ZrI4", "formula": "ZrI4", "face": "ZrSi₂(021)", "about": "Part of a network of reactions for the thermal atomic layer deposition of ZrSi2 on itself. The slab was cut from the crystal at rev-vdW-DF2's lattice (a = 3.698, b = 14.789, c = 3.674 Å), and is 8.9 Å thick, with its lowest 56% of atoms held and Si outermost. In rev-vdW-DF2 it had the lowest surface energy, by only 2.8%, of 36 endings of 9 low-index faces that aren't polar, each in its smallest cell, at chemical potentials midway between those of the film's equilibria with its two neighbouring solids. In rev-vdW-DF2's tests of this slab with Cl, CO and an adatom, a finer k-mesh than the energies' moved an energy of adsorption by up to 0.02 eV (1.3%), a wider cell (where the site was the same) by 0.03 eV (2.3%), and more held layers by 0.10 eV (7.1%), where the percentages are of those energies' mean size. By rev-vdW-DF2's static energies this ending would take up more Si even at the film's Si-poor limit, so a lone fragment here binds to a face that would probably be partly covered.", "method": "Plane-wave PAW DFT. rev-vdW-DF2 made the structures and vibrations, from starts that learned potentials proposed, and r²SCAN+rVV10, optB88-vdW and RPBE are single points on those structures. optB88-vdW is close kin to rev-vdW-DF2, so their agreement shows little, and RPBE has no dispersion, so it binds large fragments too weakly. A star marks what is adsorbed. Each fragment is alone in its cell on a clean face, where a film that grows is crowded and rough. Energies are electronic, with no zero-point energy unless they say so. The slab is Zr18Si36, with its lowest 30 atoms held, in a cell of 0.92 nm² by 27.5 Å, with a dipole correction. Its k-mesh is 2×2 shifted for structures and 3×3 for energies, which are extrapolated from a Gaussian smearing of 0.2 eV. Each energy had a search for lower electronic states. rev-vdW-DF2's also tested for a magnet, and the other methods have spin only where it found one. Free molecules and solids were relaxed in rev-vdW-DF2 too, in cells and meshes of their own, and each method has one cutoff for them and the slab. Atoms count as bonded within 1.22 times the sum of their covalent radii plus 0.1 Å, and hollows of different stacking aren't told apart. Wavenumbers are with the slab held still, so by the reduced mass the stretch of a bond to one of its atoms is too low, by up to about half where that atom is much the lighter.", "search": "The learned potential PET-MAD relaxed 112 starts, which were made by bringing the free molecule down onto the face, and as that could put its centre on the slab, 72 more that were docked. It then tried 96 changes to the lowest. Another learned potential relaxed 144 more starts. DFT relaxed 5 of the proposed structures.", "known_errors": ["Against 9 binding energies of H, O and small molecules on Ru, Rh and Ir, derived from measurements, the mean absolute error was 0.33 eV (29% of the mean size) in rev-vdW-DF2, 0.49 (43%) in r²SCAN+rVV10, 0.33 (29%) in optB88-vdW and 0.29 (25%) in RPBE. In rev-vdW-DF2, all of them were too strong. RPBE's error is mostly that of NH₃ and two alkanes, which it binds too weakly or not at all. In rev-vdW-DF2, 7 differences between them of over 0.2 eV (0.61 on average) were 25% off, and 100% had the right sign. So rev-vdW-DF2 missed our pass mark (0.2 eV and 25%, with differences under 50% off and 85% right in sign). Trends between faces are barely tested. No measured case had a halogen, a precursor or a large ligand, or was on Mo or a compound.", "In all 26 whole reactions that were checked against tabulated enthalpies (of metal halides, carbonyls and RuO₄), all four methods put the way from the gaseous precursor to the film too far uphill, by a mean 1.6 to 1.9 eV a molecule (47% to 57% of the mean size). Their spread doesn't show this error, and how it's shared among the steps is unknown.", "A random 75 early fragments were searched again, about three times as hard and from another seed. In rev-vdW-DF2 that found a state over 0.1 eV lower (3% of a mean formation energy) in 6 of them, by at most 0.8 eV. The larger ones among them had had about 50 to 65 starts on PET-MAD, where later ones have 112."], "first_starts_that_became_something_else_on_PET-MAD": {"ZrI3* + I*": 10}, "adsorption_energy_eV": {"reaction": "ZrI4(g) → ZrI4*", "rev-vdW-DF2": -2.29, "r²SCAN+rVV10": -2.35, "optB88-vdW": -2.26, "RPBE": -0.61, "range": "1.74 eV, 93% of their mean size (0.09 eV without RPBE)", "signs": "agree"}, "formation_energy_eV": {"reaction": "Zr(solid) + 4 HI(g) → ZrI4* + 2 H2(g)", "rev-vdW-DF2": -7.37, "r²SCAN+rVV10": -7.81, "optB88-vdW": -7.6, "RPBE": -5.68, "range": "2.13 eV, 30% of their mean size (0.44 eV without RPBE)", "signs": "agree"}, "desorption": {"about": "Whole, by detailed balance with an ideal gas, assuming that every collision sticks with no barrier, on 15 sites a nm². It may react sooner. The adsorbate's atoms vibrate harmonically on a rigid slab, with imaginary modes and those under 50 cm⁻¹ raised to that, which understates the entropy of what is loosely bound.", "°C": [200, 300, 400], "rev-vdW-DF2_zero_point_change_on_adsorbing_eV": 0.01, "free_energy_of_adsorption_at_10_Pa_eV": {"rev-vdW-DF2": [-0.9, -0.62, -0.35], "r²SCAN+rVV10": [-0.95, -0.67, -0.4], "optB88-vdW": [-0.86, -0.59, -0.31], "RPBE": [0.78, 1.06, 1.33]}, "log10_rate_constant_per_s": {"rev-vdW-DF2": [-6.0, -2.0, 0.9], "r²SCAN+rVV10": [-6.6, -2.4, 0.4], "optB88-vdW": [-5.7, -1.7, 1.1], "RPBE": [11.9, 12.8, 13.4], "range": [18.5, 15.2, 13.0], "range_without_RPBE": [0.9, 0.7, 0.7]}}, "in_rev-vdW-DF2": {"bonded": "Zr to 2 Si and 2 Zr; I to 1 Si and 1 Zr; I to 1 Zr", "bonds_to_the_slab_Å": {"Zr1–Si(s)": [2.73, 2.73], "Zr1–Zr(s)": [3.39, 3.6], "I2–Si(s)": [2.68], "I2–Zr(s)": [3.08], "I5–Zr(s)": [3.21]}, "own_bonds_Å": {"Zr1–I2": 3.13, "Zr1–I3": 2.78, "Zr1–I4": 2.78, "Zr1–I5": 2.83}, "bader_charge_e": -0.19, "bader_charges_e": {"Zr1": 1.62, "I2": -0.44, "I3": -0.47, "I4": -0.47, "I5": -0.43}, "work_function_eV": {"clean": 4.95, "with_it": 5.18}, "d_band_centre_of_the_bonded_atoms_when_clean_eV": 1.3, "largest_move_of_a_slab_atom_Å": 0.32, "wavenumbers_cm-1": "20 24 28 32 40 55 62 68 72 79 101 107 159 195 206", "poses_and_their_eV_above_it_on_the_structures_mesh": [["Zr to 2 Si and 2 Zr; I to 1 Si and 1 Zr; I to 1 Zr", 0.0], ["Zr to 2 Si and 2 Zr; I to 1 Si and 2 Zr (×2); I to 1 Zr", 0.07], ["Zr to 1 Si and 1 Zr; I to 1 Si and 1 Zr; I to 1 Zr (×2)", 0.16]], "structure_Å": "Zr1 0.00 0.00 1.92; I2 2.59 -1.74 1.65; I3 -1.04 -2.06 3.46; I4 1.51 1.74 3.47; I5 -2.34 1.58 1.94; Zr(s) -1.58 1.06 -1.14; Zr(s) 1.36 -0.91 -1.06; Si(s) -1.23 -1.52 0.01; Si(s) 0.94 1.72 0.02; Si(s) 3.67 -2.46 -0.69"}, "doubts": ["Some of these results are doubtful; see the notes after them."], "notes_on_the_results": {"doubts": ["In DFT 1 of its 5 starts didn't stay whole, and the lowest of those became ZrI3* + I*, so this minimum may be a high and short-lived one, whose energy is no guide to how strongly the face binds it."]}, "run_times": ["a search for a fragment's poses with the learned potential PET-MAD (59 atoms): 774 s on 16 vCPUs (AMD EPYC).", "relaxations with a learned potential, and not DFT (59 atoms): 25 s on one shared H100.", "rev-vdW-DF2 relaxation of a slab, 6 runs (54 to 59 atoms): 18 to 122 s each on 16 vCPUs (AMD EPYC).", "rev-vdW-DF2 single point on a slab, with a search for lower electronic states, 4 runs (54 to 59 atoms): 10 to 406 s each on 16 vCPUs (AMD EPYC, Intel Xeon).", "r²SCAN+rVV10 single point on a slab, with a search for lower electronic states, 2 runs (54 to 59 atoms): 66 to 227 s each on 16 vCPUs (AMD EPYC, Intel Xeon).", "optB88-vdW single point on a slab, with a search for lower electronic states, 2 runs (54 to 59 atoms): 48 to 75 s each on 16 vCPUs (AMD EPYC, Intel Xeon).", "RPBE single point on a slab, with a search for lower electronic states, 2 runs (54 to 59 atoms): 18 to 42 s each on 16 vCPUs (AMD EPYC, Intel Xeon).", "rev-vdW-DF2 force constants of an adsorbate by finite differences in the DFT code (59 atoms): 560 s on 16 vCPUs (Intel Xeon)."]}